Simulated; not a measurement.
{"formula": "NaTl2MgBr5", "space_group": "Cmc2_1", "property": "electric field gradients and quadrupole couplings", "method": {"name": "r²SCAN+rVV10", "program": "dft", "known_error": "In our tests on 74 crystals, 83 quadrupole couplings of various elements lay typically 10% from the measured ones, and within 25% four times in five, though small ones can be far off."}, "notes": ["The gradients are for atoms at rest. Vzz is the tensor's principal value of largest size. A coupling is the size of eQVzz/h, for the isotope's tabulated quadrupole moment Q (Stone, IAEA, INDC(NDS)-0833, 2021). A site's number counts its element's sites in the structure's order.", "Spin–orbit coupling is left out, which can move the gradients at and beside Tl. In our tests it moved some heavy elements' by next to nothing, and Bi's in Bi₂Se₃ by over half.", "We haven't compared a gradient at Tl1 and Tl2 with measurement, so the known error doesn't cover it.", "The remaining notes are on the crystal's structure and ground state.", "Without spin–orbit coupling, the gap in r²SCAN+rVV10 of a halide of Tl or Pb is typically about 10% too narrow.", "With spin–orbit coupling a gap in r²SCAN+rVV10 is usually too narrow, so it needn't be nearer the real one than the gap without."], "caution": "Some of these results are doubtful; see the notes after them.", "values": {"sites": {"Na": {"Vzz_1e21_V_per_m2": -1.12, "asymmetry": 0.51, "isotope": "23Na", "quadrupole_coupling_size_MHz": 2.83, "highest_NQR_line_MHz": 1.47}, "Tl1": {"Vzz_1e21_V_per_m2": -6.34, "asymmetry": 0.7}, "Tl2": {"Vzz_1e21_V_per_m2": -11.9, "asymmetry": 0.41}, "Mg": {"Vzz_1e21_V_per_m2": 0.4, "asymmetry": 0.69, "isotope": "25Mg", "quadrupole_coupling_size_MHz": 1.94, "highest_NQR_line_MHz": 0.54}, "Br1": {"Vzz_1e21_V_per_m2": -5.76, "asymmetry": 0.99, "isotope": "79Br", "quadrupole_coupling_size_MHz": 43.0, "highest_NQR_line_MHz": 24.7}, "Br2": {"Vzz_1e21_V_per_m2": 9.76, "asymmetry": 0.88, "Vzz_axis": "along b (towards a neighbouring Mg)", "isotope": "79Br", "quadrupole_coupling_size_MHz": 72.9, "highest_NQR_line_MHz": 40.9}, "Br3": {"Vzz_1e21_V_per_m2": 8.38, "asymmetry": 0.95, "Vzz_axis": "along a", "isotope": "79Br", "quadrupole_coupling_size_MHz": 62.6, "highest_NQR_line_MHz": 35.7}, "Br4": {"Vzz_1e21_V_per_m2": -10.2, "asymmetry": 0.65, "Vzz_axis": "along b", "isotope": "79Br", "quadrupole_coupling_size_MHz": 76.3, "highest_NQR_line_MHz": 40.7}, "Br5": {"Vzz_1e21_V_per_m2": 12.7, "asymmetry": 0.6, "Vzz_axis": "towards a neighbouring Mg", "isotope": "79Br", "quadrupole_coupling_size_MHz": 95.1, "highest_NQR_line_MHz": 50.4}}}, "structure": {"cell": {"a": 4.071, "b": 18.199, "c": 14.797}, "sites": [["Na", "4a", 0, 0.0304, 0], ["Tl", "4a", 0, 0.3569, 0.1581], ["Tl", "4a", 0, 0.4094, 0.7906], ["Mg", "4a", 0, 0.2838, 0.4331], ["Br", "4a", 0, 0.0083, 0.6776], ["Br", "4a", 0, 0.1384, 0.4652], ["Br", "4a", 0, 0.1916, 0.0517], ["Br", "4a", 0, 0.2325, 0.8091], ["Br", "4a", 0, 0.4262, 0.3863]], "relaxed_in": "r²SCAN+rVV10", "starting_structure": "a calculated one from the Alexandria database"}, "ground_state": {"method": "r²SCAN+rVV10", "program": "dft", "energy_above_hull_meV_per_atom": 59, "magnetic_order": "none"}, "notes_on_the_results": {"notes": ["By Löwdin's projections, Br2's p orbital along the axis of Vzz holds 1.86 electrons, and the two across it 1.85 each on average; Br4's p orbital along the axis of Vzz holds 1.86 electrons, and the two across it 1.85 each on average; Br5's p orbital along the axis of Vzz holds 1.83 electrons, and the two across it 1.91 each on average. These counts move charge from anions to cations, so they compare only between sites with like neighbours, and to about 0.03 electron. In our tests an imbalance of under 0.2 electron followed the gradient poorly.", "Where the asymmetry is near 1, Vzz's sign and axis say little."]}, "run_times": {"this_property": ["r²SCAN+rVV10 single point with electric field gradients (18 atoms, 80 k-points): 26 s on 16 vCPUs (Intel Xeon).", "r²SCAN+rVV10 single point (18 atoms, 80 k-points): 28 s on 16 vCPUs (Intel Xeon).", "Together these used 14 vCPU-minutes."]}}